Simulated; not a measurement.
{"formula": "KTl2CuCl5", "space_group": "I4cm", "property": "magnetic ground state among collinear orders", "method": {"name": "r²SCAN+U+rVV10 (U = 3 eV on Cu)", "program": "dft", "known_error": "It can choose the wrong order, or give one to a crystal that really has none, and on three antiferromagnets of divalent Cu in our tests, r²SCAN with a U made the strongest coupling 1.3 to 1.9 times the measured one. Its competing phases and elements may have used any of our builds. Put on one zero, their energies agreed within 0.13 meV per atom in nine of ten, but about one magnetic run in fifty ended in another state."}, "notes": ["The moments are spins alone, and a site's is that within a sphere whose radius is about 0.4 of its atom's shortest bond.", "A label such as Cl2 counts that element's sites, in the structure's order.", "The values with spin–orbit coupling rest on a further run, with no atom moved and the spins started along c. All the others leave it out.", "In our tests on five chlorides and bromides, the gap in r²SCAN with a U was up to 1.5 eV too narrow.", "Where Cu is beyond divalent, the gap and the moments can be false: r²SCAN with a U gave both to LaCuO₃, whose films are paramagnetic metals (Wang et al., arXiv:2504.07369, 2025).", "With a U, an order of the d orbitals can distort a crystal far more than it really does."], "caution": "Some of these results are doubtful; see the notes after them.", "values": {"magnetic_order": "antiferromagnetic", "kind_of_order_is_decided_in_this_method": true, "net_moment_μB_per_formula_unit": 0.0, "site_moments_μB": {"Cu": [0.53, -0.53], "Cl2": [0.08, -0.08], "Cl3": [0.03, -0.03]}, "with_spin_orbit": {"sizes_of_spin_moments_μB": {"Cu": 0.53}}, "without_it_on_the_same_k_points": {"sizes_of_spin_moments_μB": {"Cu": 0.53}}, "list_of_orders": [{"order": "the ground state's order (spins opposed in half of the Cu–Cu pairs at 5.72 Å and none at 7.29 Å)", "energy_meV_per_magnetic_atom": -1.2}, {"order": "spins opposed in half of the Cu–Cu pairs at 5.72 Å and half at 7.29 Å", "energy_meV_per_magnetic_atom": -1.0}, {"order": "spins opposed in half of the Cu–Cu pairs at 5.72 Å and all at 7.29 Å", "energy_meV_per_magnetic_atom": -0.2}, {"order": "parallel spins", "energy_meV_per_magnetic_atom": 0}, {"order": "spins opposed in all of the Cu–Cu pairs at 5.72 Å and none at 7.29 Å", "energy_meV_per_magnetic_atom": 0.6}]}, "structure": {"cell": {"a": 8.085, "c": 14.572}, "sites": [["K", "4a", 0, 0, 0], ["Tl", "8c", 0.1571, 0.6571, 0.2456], ["Cu", "4b", 0.5, 0, 0.4956], ["Cl", "4a", 0, 0, 0.2455], ["Cl", "8c", 0.151, 0.651, 0.8999], ["Cl", "8c", 0.1561, 0.6561, 0.5943]], "relaxed_in": "r²SCAN+U+rVV10 (U = 3 eV on Cu)", "starting_structure": "a calculated one from the Alexandria database"}, "ground_state": {"method": "r²SCAN+U+rVV10", "program": "dft", "energy_above_hull_meV_per_atom": 37}, "notes_on_the_results": {"notes": ["By their coarse meshes of k-points, the list's energies can be several meV off.", "The crystal's relaxation began in space group I4/mcm with 18 atoms in the primitive cell, and didn't keep that symmetry.", "Spins are opposed in half of the Cu–Cu pairs at 5.72 Å and in none at 7.29 Å. The spins form alternating (110) layers, 5.7 Å apart.", "This is the lowest state found from eight collinear starts. The list's distances and energies, per Cu, are from rougher runs with fewer k-points, on the structure relaxed from parallel spins. With the full k-points, and relaxed only where that promised a gain, this state lies 1.2 meV per Cu below parallel spins. Relaxing this order promised next to no gain, so its structure is the one to which the parallel start relaxed. The list leaves out further states, from +0.8 up.", "The electrons with a U may settle in several states, and this is the lowest that a search found in this cell. The orbitals with a U have less symmetry than the starting structure, and the atoms were free to follow. A run that starts from free atoms' orbitals, with high parallel spins, ends instead in a metal. That lies 12 meV per atom above the lowest state that a search of the orbitals finds, with both on a starting guess that a learned potential had relaxed and DFT hadn't.", "The ground state's band edges weren't searched for again with spin–orbit coupling, so its gap with that may be too wide."]}}